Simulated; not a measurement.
{"formula": "TaRuPdPt", "space_group": "Pmmm", "property": "relaxed structure and formation energy", "method": {"name": "r²SCAN", "program": "dft", "known_error": "On alloys and other crystals with few anions or none in our tests, it missed measured formation enthalpies by 0.05 eV per atom and volumes by 1.5% on average. Its competing phases and elements may have used any of our builds. Put on one zero, their energies agreed within 0.13 meV per atom in nine of ten, but about one magnetic run in fifty ended in another state."}, "notes": ["A learned potential took the relaxation's first steps, and DFT finished it. No distortion of lower symmetry was looked for, except any that an order of spins or orbitals brings, so the crystal may be unstable against one.", "The values with spin–orbit coupling rest on a further run, with no atom moved. All the others leave it out.", "The hull is built from a list of measured and predicted phases of these elements, in the same method. Most of those were relaxed by a learned potential and then loosely by DFT, which in a few left the potential's cell as it was.", "In our tests the cohesive energies of 22 transition metals missed by 0.4 eV per atom on average, and a compound carries its elements' errors in proportion.", "The states at the Fermi level are averaged over about 0.1 eV.", "Our list of phases has no other structure of this formula, so none was compared."], "structure": {"cell": {"a": 3.824, "b": 3.879, "c": 4.046}, "sites": [["Ta", "1a", 0, 0, 0], ["Ru", "1f", 0.5, 0.5, 0], ["Pd", "1g", 0, 0.5, 0.5], ["Pt", "1d", 0.5, 0, 0.5]], "relaxed_in": "r²SCAN", "before_relaxation": {"source": "a calculated one from the Alexandria database", "space_group": "Pmmm", "cell": {"a": 3.856, "b": 3.909, "c": 4.075}, "sites": [["Ta", "1a", 0, 0, 0], ["Ru", "1f", 0.5, 0.5, 0], ["Pd", "1g", 0, 0.5, 0.5], ["Pt", "1d", 0.5, 0, 0.5]]}}, "values": {"formation_energy_eV_per_atom": -0.503, "energy_above_hull_meV_per_atom": 55, "cohesive_energy_eV_per_atom": 6.51, "band_gap_eV": 0.0, "states_at_fermi_level_per_eV_per_atom": 0.67, "unenhanced_sommerfeld_coefficient_mJ_per_K2_per_mol_of_atoms": 1.58, "density_g_per_cm3": 16.15, "volume_Å3_per_atom": 15.0, "magnetic_order": "none", "formation_energy_with_spin_orbit_eV_per_atom": -0.503, "band_gap_with_spin_orbit_eV": 0.0, "states_at_fermi_level_with_spin_orbit_per_eV_per_atom": 0.68, "dimensions_of_bonding": 3, "is_polar": false, "nearest_neighbours_Å": {"Pd–Pt": 2.72, "Ta–Ru": 2.72}, "neighbours": {"Ta": "4 Ru at 2.72 Å, 4 Pt at 2.78 Å and 4 Pd at 2.80 Å [cuboctahedron]", "Ru": "4 Ta at 2.72 Å, 4 Pd at 2.78 Å and 4 Pt at 2.80 Å [cuboctahedron]", "Pd": "4 Pt at 2.72 Å, 4 Ru at 2.78 Å and 4 Ta at 2.80 Å [cuboctahedron]", "Pt": "4 Pd at 2.72 Å, 4 Ta at 2.78 Å and 4 Ru at 2.80 Å [cuboctahedron]"}, "shortest_distances_of_other_pairs_Å": {"Ta–Ta": 3.82, "Ru–Ru": 3.82, "Pd–Pd": 3.82, "Pt–Pt": 3.82}, "lowest_mixture_of_other_formulas": [{"formula": "Ta2Ru3Pt3", "space_group": "Pmmm", "share_of_atoms": 0.667, "formation_energy_eV_per_atom": -0.596, "structure_is_from": "Alexandria"}, {"formula": "TaPd3", "space_group": "I4/mmm", "share_of_atoms": 0.333, "formation_energy_eV_per_atom": -0.481, "structure_is_from": "the Materials Project"}], "energy_above_that_mixture_meV_per_atom": 55}, "notes_on_the_results": {"notes": ["The formation energy is relative to bcc Ta, hcp Ru, fcc Pd (ferromagnetic in r²SCAN, unlike the real metal; the moments lower that metal by about 10 meV per Pd atom) and fcc Pt.", "No lower state came from starting with parallel or opposed spins."]}, "run_times": {"relaxation_and_ground_state": ["The learned potential PET-MAD, first guess at the structure, which DFT may not use (4 atoms): 11 s on 4 vCPUs (Intel Xeon).", "r²SCAN single point, 13 runs: from 7 s (4 atoms, 560 k-points, light settings) to 22 s (8 atoms, 280 k-points, spin-polarised, light settings) on 4 vCPUs (AMD EPYC), summing to 2.7 min.", "r²SCAN relaxation (4 atoms, 588 k-points, 5 steps): 13 s on 4 vCPUs (AMD EPYC).", "r²SCAN relaxation (4 atoms, 3,456 k-points, 5 steps): 16 s on 16 vCPUs (AMD EPYC).", "r²SCAN single point with band energies (4 atoms, 686 k-points, bands at 569 k-points): 14 s on 4 vCPUs (AMD EPYC).", "r²SCAN single point with density of states (4 atoms, 2,662 k-points): 25 s on 4 vCPUs (AMD EPYC).", "r²SCAN+SOC single point with density of states (4 atoms, 2,662 k-points): 30 s on 16 vCPUs (AMD EPYC).", "Together these used 27 vCPU-minutes."]}}